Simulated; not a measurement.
{"formula": "Zr", "space_group": "Im-3m", "property": "surface energy and work function", "of": {"face": "(3 1 0)", "termination": "Zr, with Zr at 1.13 Å beneath it as cut"}, "method": {"name": "r²SCAN on a slab", "program": "dft", "known_error": "In our r²SCAN tests, work functions were 0.2 eV too low on average and up to 0.7 (37 faces of 16 crystals), and five elements' mean surface energies within 21% of measurement; compounds' are untested."}, "notes": ["The surface stress is rough: in our test on one face of a metal, it went from 0.8 to 1.9 N/m with the mesh and the thickness.", "The cut breaks 49.4 Zr–Zr (3.10 to 3.58 Å) bonds per nm², for the two new faces together.", "The slab is bare and stoichiometric. A learned potential (PET-OMat) chose its cut and starting positions, from which r²SCAN relaxed it, with its middle held. A reconstruction may have been missed, and no other thickness was tried.", "The remaining notes are on the crystal's structure and ground state.", "A real form can lie above another if it is made at high pressure or temperature. DFT can also misrank two forms, as r²SCAN puts rutile above anatase, and hcp Co above bcc."], "caution": "Some of these results are doubtful; see the notes after them.", "structure": {"cell": {"a": 3.579}, "sites": [["Zr", "2a", 0, 0, 0]], "relaxed_in": "r²SCAN", "starting_structure": "a calculated one from the Materials Project", "slab": {"atoms": 14, "thickness_A": 15.8, "surface_cell": {"a": 3.58, "b": 5.93, "gamma": 107.5}}}, "values": {"surface_energy_J_per_m2": 1.58, "work_function_eV": 3.46, "tensile_surface_stress_averaged_over_directions_N_per_m": 0.7, "outer_atoms_move_out_from_slab_middle_A": {"Zr": -0.32}}, "measured": ["Measured on Zr (α (hcp), P63/mmc): mean surface energy 1.9 J/m².", "Measured on Zr (β (bcc), Im-3m): work function 4 eV (polycrystal)."], "ground_state": {"method": "r²SCAN", "program": "dft", "energy_above_hull_meV_per_atom": 131, "magnetic_order": "none"}, "notes_on_the_results": {"notes": ["Relaxed in a learned potential, the crystal itself gains a little by distorting, which may have lowered this surface energy by up to 0.12 J/m².", "Another cut of this face gives 1.6 J/m².", "The remaining notes are on the crystal's structure and ground state.", "Another structure of this formula, a measured one (COD 9008523) in space group P6_3/mmc, lies 119 meV per atom below the crystal."]}, "run_times": {"this_property": ["The learned potential PET-OMat, first guess at the structure, which DFT may not use (1 atom): 9 s on 4 vCPUs (AMD EPYC).", "The learned potential PET-OMat, screening and relaxations of candidate slabs, 3 runs (at most 112 atoms): from 20 s (1 face) to 57 s (7 faces) on 16 vCPUs (AMD EPYC), summing to 1.8 min.", "r²SCAN relaxation in a fixed cell, 3 runs (cell with vacuum): from 13 s (9 atoms, 121 k-points, 4 steps) to 86 s (28 atoms, 44 k-points, 6 steps) on 16 vCPUs (AMD EPYC), summing to 2.1 min.", "r²SCAN relaxation in a fixed cell (6 atoms, 144 k-points, cell with vacuum, 5 steps): 28 s on 4 vCPUs (AMD EPYC).", "r²SCAN single point, 5 runs: from 17 s (1 atom, 9,472 k-points) to 54 s (1 atom, 14,848 k-points) on 4 vCPUs (AMD EPYC), summing to 2.4 min.", "r²SCAN single point, 3 runs: from 23 s (2 atoms, 4,640 k-points) to 50 s (28 atoms, 80 k-points, cell with vacuum) on 16 vCPUs (AMD EPYC), summing to 1.9 min.", "Together these used 1.7 vCPU-hours.", "These runs were for 4 cuts of its faces together."]}}